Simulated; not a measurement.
{"material": "amorphous SiO₂/largely crystalline HfO₂ with an oxide layer of 50% Ba and 50% Dy", "family": "dipole layers between amorphous silica and largely crystalline hafnia", "design": {"dopant": "Dy", "codopant": "Ba", "share": 50}, "added_cations_1e14_per_cm2": {"Ba": 3.63, "Dy": 3.63}, "method": "Learned potentials made this structure. NEP89 quenched the two films, and PET-MAD relaxed them, and then, with every mass set to 25 u, melted the middle of the stack at 5000 K, held it at 3200 K for 4.5 ps, cooled it to 1400 K in 9 ps and then to 100 K, and relaxed it. r²SCAN in our DFT code at 500 eV (PAW, Γ point, dipole correction) then relaxed it for up to 12 steps, towards 0.12 eV/Å. Atoms tagged 0 stayed where the potentials put them, and those tagged 2 moved as one body. The undoped stacks' and crystalline oxides' values were calculated beforehand in our DFT code, with the same PAW files. A threshold shift is the vacuum step of a blank, which is the same stack with a layer of HfO₂, less this stack's. The learned potential is poor for open 4f shells, so it melted Y in place of Dy, and only the DFT relaxation tells the two apart. There Dy is trivalent, with its 4f electrons held in the core, so their levels are left out of the gap.", "check_against_measurements": "This method missed its check: for six elements, differences between mean shifts were 0.32 V off, where 0.25 was allowed and predicting no change gives 0.44. That supports a large change's direction, and not its size. The other quantities are unchecked. No measured shift was compared for Ba. Measured with Dy alone, in other stacks: about −0.25 V from a 1 nm cap, of which an unknown share reached the interface (Van Elshocht et al., Journal of Vacuum Science and Technology B 27, 209, 2009).", "limits": "There is no silicon channel, gate metal or fixed charge, and the layer was put at the interface by hand. The potentials have no explicit long-range electrostatics. PET-MAD's energies favour large dipoles more than r²SCAN's do, so it probably exaggerates differences between layers. The slab's free faces can set its gap. The melt's height is fixed by an assumed volume for each oxide, which the added thickness mostly repeats.", "note": "This is one small glass. Its step scatters from glass to glass by 0.6 to 1.2 V, depending on the layer, so only the mean of many is a prediction. A state's shares are as our DFT code divides it among the atoms, and another division would give other shares.", "caution": "Some of these results are doubtful; see the notes after them.", "zero_of_the_shifts": "The blank only adds HfO₂ to HfO₂, which should shift nothing, yet its vacuum step lies 0.26 ± 0.05 V from that of the stack with no layer, for an unknown cause. So the zero of these shifts is unsure by about that much, and those from the blank were mostly more negative than the measured ones.", "threshold_shift_of_all_cells_V": {"mean": -0.98, "standard_error": 0.08, "cells": 128, "mean_from_the_stack_with_no_layer": -0.715}, "r2SCAN": {"vacuum_step_hafnia_less_silica_eV": -0.689, "slab_gap_eV": 4.078, "highest_filled_state_shares": {"O": 0.95, "Si": 0.0, "Hf": 0.02, "Ba": 0.01, "Dy": 0.02}, "lowest_empty_state_shares": {"O": 0.41, "Si": 0.0, "Hf": 0.59, "Ba": 0.0, "Dy": 0.0}, "threshold_shift_V": -0.587, "largest_force_left_eV_per_angstrom": 0.436, "dopants": {"Ba": {"effective_coordination_number": 5.59, "oxygen_bond_angstrom": 2.744, "share_of_its_oxygens_on_Si": 0.6, "share_of_its_oxygens_on_Hf": 0.5}, "Dy": {"effective_coordination_number": 5.26, "oxygen_bond_angstrom": 2.222, "share_of_its_oxygens_on_Si": 0.4, "share_of_its_oxygens_on_Hf": 0.65}}, "Si_O_Si_bridges": 42, "oxygens_on_one_Si": 12, "O_O_bonds": 0}, "structure_from_the_learned_potentials": {"cell_angstrom": [10.5, 10.5, 30.0], "elements": "O O O O O O Si O Si Si Si O O O O O Si Si Si O O O O O O Si Si Si O O O Si O O O O Si O O O O Si O O O O Si Si O O Si Si O O Si O O O O O Si Si Si Si O O O Si O O O Si O O Hf O O Hf Hf Hf O O O Hf O O O O Hf O O O Hf O O Hf O O O O Hf O Hf O O Hf O O O O O O Hf Hf Hf O Hf Hf O O O Hf Hf O Hf O O O Hf O Hf O O O O O O O O Hf Hf O O Hf Ba Ba O O O Ba Dy O O O Dy O O O O Dy Dy Ba", "tags": "010001100100101110101101100111011110100001101111011100001100000110101010222211121121122122122121222111221222211122111111122211121211212121222211111111111111111111", "positions_angstrom": [[2.609, 7.785, 8.495], [5.47, 7.405, 11.596], [5.663, 5.964, 8.712], [4.306, 8.141, 6.547], [8.296, 1.01, 6.384], [8.014, 8.453, 11.929], [0.178, 10.025, 15.683], [8.242, 5.737, 7.707], [5.286, 4.387, 8.646], [6.41, 5.893, 14.035], [10.488, 8.053, 6.661], [6.395, 3.799, 7.637], [4.956, 5.546, 13.36], [2.153, 3.563, 5.927], [5.112, 3.653, 10.098], [1.065, 9.725, 9.85], [4.225, 6.698, 12.456], [8.825, 5.439, 6.221], [1.253, 8.15, 9.359], [3.838, 4.085, 7.984], [4.707, 1.076, 10.355], [3.417, 7.686, 13.423], [0.274, 1.742, 6.217], [9.364, 0.038, 11.054], [4.406, 0.437, 13.873], [6.728, 1.001, 6.714], [0.624, 3.317, 6.461], [4.177, 2.014, 13.616], [7.642, 6.775, 10.065], [10.207, 9.288, 17.066], [6.477, 1.127, 8.342], [5.72, 0.246, 9.455], [6.857, 4.587, 14.909], [6.869, 10.061, 10.327], [3.538, 2.497, 12.139], [6.797, 8.0, 7.731], [1.212, 3.221, 9.495], [1.538, 8.068, 6.143], [9.853, 0.628, 8.411], [2.889, 5.972, 6.472], [6.051, 10.086, 6.29], [1.637, 5.77, 11.37], [0.384, 1.982, 10.25], [4.785, 4.361, 5.567], [5.615, 2.738, 13.63], [3.256, 5.925, 11.378], [4.02, 2.515, 10.585], [10.431, 0.43, 9.893], [9.567, 6.902, 5.923], [2.703, 2.609, 9.631], [7.87, 10.061, 11.586], [7.075, 7.166, 11.542], [9.976, 4.324, 5.891], [4.895, 9.647, 8.612], [7.15, 6.618, 8.524], [6.222, 2.207, 5.73], [3.021, 2.53, 14.691], [1.096, 7.2, 10.679], [7.487, 4.775, 5.458], [0.604, 3.731, 8.015], [3.409, 4.463, 6.45], [5.507, 8.925, 7.293], [6.265, 3.812, 6.016], [7.071, 3.036, 14.3], [1.004, 5.529, 12.814], [0.049, 7.833, 8.313], [8.36, 3.032, 13.383], [2.859, 7.511, 6.912], [7.459, 6.128, 12.751], [9.984, 9.557, 6.312], [7.214, 2.005, 15.58], [9.77, 0.587, 6.804], [8.94, 3.613, 22.528], [1.947, 8.864, 22.535], [7.19, 10.278, 23.013], [3.69, 1.218, 24.542], [0.168, 0.759, 20.902], [3.453, 9.545, 18.434], [2.117, 1.536, 20.62], [5.442, 2.365, 24.116], [3.661, 5.478, 20.923], [8.733, 0.546, 18.898], [3.695, 8.909, 24.493], [9.076, 7.378, 17.154], [7.279, 5.961, 20.872], [1.943, 6.142, 22.725], [7.193, 6.469, 24.537], [1.704, 3.233, 19.68], [7.191, 5.028, 23.012], [1.942, 3.614, 22.531], [0.712, 1.051, 15.85], [5.445, 3.611, 22.529], [3.691, 10.277, 23.017], [5.142, 5.499, 18.752], [8.941, 8.862, 22.531], [0.337, 4.334, 18.758], [0.193, 6.468, 24.54], [5.44, 0.89, 22.728], [7.192, 1.219, 24.538], [7.277, 9.032, 16.896], [2.394, 2.067, 16.549], [1.82, 8.371, 18.725], [8.941, 2.366, 24.113], [3.693, 3.66, 24.487], [0.287, 7.961, 20.758], [1.944, 7.613, 24.117], [1.942, 0.892, 22.727], [0.191, 1.22, 24.54], [3.694, 6.467, 24.538], [5.359, 0.131, 18.846], [9.311, 3.191, 19.266], [1.014, 3.681, 16.976], [0.192, 10.279, 23.016], [3.692, 5.028, 23.012], [9.207, 6.724, 20.504], [6.12, 7.992, 19.146], [5.416, 1.216, 20.55], [3.55, 4.211, 19.179], [1.995, 0.54, 18.894], [3.331, 0.266, 16.73], [3.627, 0.143, 20.952], [5.443, 7.614, 24.113], [1.942, 2.365, 24.115], [0.191, 8.91, 24.491], [5.372, 6.657, 20.433], [3.795, 7.983, 20.175], [7.178, 0.035, 20.908], [8.942, 0.889, 22.725], [2.04, 7.03, 20.293], [5.44, 8.862, 22.529], [7.221, 9.648, 18.854], [8.744, 8.312, 19.199], [5.443, 6.14, 22.723], [6.871, 2.521, 20.147], [7.189, 8.911, 24.488], [7.62, 6.086, 17.191], [7.192, 3.662, 24.49], [2.109, 5.648, 18.756], [0.189, 3.661, 24.487], [0.192, 5.029, 23.013], [8.942, 7.614, 24.116], [8.943, 6.141, 22.726], [0.162, 5.32, 20.856], [8.704, 1.746, 20.479], [10.203, 7.72, 13.312], [1.996, 6.08, 15.992], [1.326, 9.117, 14.943], [3.89, 8.228, 16.881], [3.989, 2.607, 20.345], [7.061, 3.639, 17.73], [0.117, 9.682, 19.217], [9.861, 6.14, 18.588], [3.788, 3.251, 17.473], [10.144, 6.735, 15.687], [5.817, 7.157, 17.092], [6.255, 7.237, 14.9], [1.121, 4.531, 10.428], [9.37, 9.967, 14.706], [7.336, 0.259, 12.882], [7.32, 10.432, 14.974], [3.451, 9.325, 14.932], [0.201, 2.874, 13.289]]}, "structure_after_r2SCAN": {"cell_angstrom": [10.5, 10.5, 30.0], "elements": "O O O O O O Si O Si Si Si O O O O O Si Si Si O O O O O O Si Si Si O O O Si O O O O Si O O O O Si O O O O Si Si O O Si Si O O Si O O O O O Si Si Si Si O O O Si O O O Si O O Hf O O Hf Hf Hf O O O Hf O O O O Hf O O O Hf O O Hf O O O O Hf O Hf O O Hf O O O O O O Hf Hf Hf O Hf Hf O O O Hf Hf O Hf O O O Hf O Hf O O O O O O O O Hf Hf O O Hf Ba Ba O O O Ba Dy O O O Dy O O O O Dy Dy Ba", "tags": "010001100100101110101101100111011110100001101111011100001100000110101010222211121121122122122121222111221222211122111111122211121211212121222211111111111111111111", "positions_angstrom": [[2.609, 7.785, 8.495], [5.551, 7.661, 11.434], [5.663, 5.964, 8.712], [4.306, 8.141, 6.547], [8.296, 1.01, 6.384], [8.13, 8.538, 11.946], [0.684, 10.796, 15.378], [8.242, 5.737, 7.707], [5.286, 4.387, 8.646], [6.288, 6.266, 13.925], [10.488, 8.053, 6.661], [6.395, 3.799, 7.637], [4.811, 5.915, 13.275], [2.153, 3.563, 5.927], [5.164, 3.64, 10.069], [1.148, 9.772, 9.792], [4.231, 7.037, 12.209], [8.825, 5.439, 6.221], [1.263, 8.189, 9.324], [3.838, 4.085, 7.984], [4.738, 1.064, 10.373], [3.358, 8.098, 13.043], [0.274, 1.742, 6.217], [9.474, 0.019, 10.998], [4.801, 0.88, 13.769], [6.728, 1.001, 6.714], [0.624, 3.317, 6.461], [4.448, 2.426, 13.526], [7.703, 6.853, 10.025], [10.816, 9.947, 16.713], [6.477, 1.127, 8.342], [5.744, 0.232, 9.46], [6.747, 5.065, 14.92], [6.93, 10.052, 10.288], [3.64, 2.685, 12.085], [6.797, 8.0, 7.731], [1.269, 3.249, 9.484], [1.538, 8.068, 6.143], [9.853, 0.628, 8.411], [2.889, 5.972, 6.472], [6.051, 10.086, 6.29], [1.761, 5.862, 11.286], [0.428, 2.022, 10.224], [4.785, 4.361, 5.567], [5.862, 3.208, 13.385], [3.354, 6.16, 11.13], [4.067, 2.52, 10.544], [10.506, 0.474, 9.857], [9.567, 6.902, 5.923], [2.742, 2.58, 9.594], [7.968, 10.116, 11.524], [7.148, 7.319, 11.478], [9.976, 4.324, 5.891], [4.895, 9.647, 8.612], [7.15, 6.618, 8.524], [6.222, 2.207, 5.73], [3.393, 3.063, 14.601], [1.087, 7.248, 10.635], [7.487, 4.775, 5.458], [0.604, 3.731, 8.015], [3.409, 4.463, 6.45], [5.507, 8.925, 7.293], [6.265, 3.812, 6.016], [7.161, 3.558, 14.309], [1.291, 5.69, 12.791], [0.049, 7.833, 8.313], [8.561, 3.503, 13.576], [2.859, 7.511, 6.912], [7.347, 6.244, 12.668], [9.984, 9.557, 6.312], [7.24, 2.566, 15.61], [9.77, 0.587, 6.804], [9.647, 4.331, 22.173], [2.654, 9.582, 22.18], [7.898, 10.995, 22.658], [4.398, 1.936, 24.187], [0.886, 1.451, 20.56], [4.157, 10.304, 18.136], [2.816, 2.324, 20.297], [6.149, 3.082, 23.761], [4.354, 6.196, 20.582], [9.407, 1.278, 18.542], [4.403, 9.627, 24.138], [9.83, 8.017, 16.807], [7.98, 6.662, 20.549], [2.651, 6.86, 22.37], [7.9, 7.186, 24.183], [2.409, 4.042, 19.434], [7.899, 5.745, 22.657], [2.65, 4.332, 22.176], [1.116, 1.806, 15.75], [6.152, 4.329, 22.174], [4.399, 10.994, 22.662], [5.89, 6.195, 18.429], [9.649, 9.58, 22.177], [1.02, 5.1, 18.5], [0.901, 7.186, 24.185], [6.148, 1.608, 22.373], [7.9, 1.937, 24.183], [7.909, 9.664, 16.549], [2.866, 2.584, 16.542], [2.524, 9.2, 18.482], [9.648, 3.083, 23.758], [4.401, 4.377, 24.132], [0.97, 8.732, 20.404], [2.652, 8.331, 23.763], [2.65, 1.609, 22.372], [0.899, 1.937, 24.185], [4.401, 7.184, 24.183], [6.066, 0.855, 18.492], [10.062, 3.896, 19.063], [1.481, 4.286, 16.739], [0.9, 10.996, 22.661], [4.4, 5.745, 22.657], [9.88, 7.494, 20.208], [6.863, 8.694, 18.884], [6.122, 1.94, 20.193], [4.226, 4.979, 18.819], [2.656, 1.459, 18.492], [3.835, 0.814, 16.387], [4.305, 0.886, 20.573], [6.15, 8.332, 23.759], [2.65, 3.082, 23.761], [0.899, 9.628, 24.136], [6.069, 7.368, 20.137], [4.513, 8.687, 19.873], [7.868, 0.726, 20.554], [9.649, 1.606, 22.37], [2.727, 7.79, 19.971], [6.148, 9.58, 22.174], [7.913, 10.354, 18.498], [9.448, 9.044, 18.862], [6.15, 6.857, 22.368], [7.591, 3.234, 19.847], [7.897, 9.628, 24.133], [8.325, 6.823, 16.485], [7.9, 4.379, 24.135], [2.762, 6.418, 18.408], [0.897, 4.379, 24.132], [0.899, 5.747, 22.658], [9.65, 8.332, 23.762], [9.65, 6.859, 22.371], [0.888, 6.127, 20.531], [9.409, 2.429, 20.169], [10.915, 8.374, 13.099], [2.737, 5.987, 15.261], [1.837, 10.067, 14.498], [4.617, 8.941, 16.716], [4.714, 3.333, 19.913], [7.928, 4.436, 17.491], [0.783, 10.422, 18.866], [10.319, 6.75, 18.309], [4.21, 4.06, 17.087], [11.029, 7.415, 15.437], [6.471, 7.817, 16.842], [6.059, 7.679, 14.649], [1.252, 4.576, 10.403], [9.859, 10.855, 14.423], [7.513, 0.482, 12.738], [7.764, 11.124, 14.822], [3.946, 9.699, 14.718], [0.429, 3.118, 13.405]]}, "notes_on_the_results": {"known_limit": "Where our DFT code holds a lanthanide's 4f shell in the core, it uses pslibrary's PAW files with an added f projector. That projector was set by agreement with VASP, so a repeat in VASP isn't wholly independent. "}, "run_times": ["melt and quench of 2 cells with the learned potential PET-MAD, 64 runs (162 atoms): 2,044 to 5,319 s each on 4 vCPUs (AMD EPYC, Intel Xeon).", "r²SCAN relaxation in our DFT code, 128 runs (162 atoms): 120 to 1,355 s each on 16 vCPUs (AMD EPYC, Intel Xeon).", "HSE06 single point in our DFT code, 4 runs (162 atoms): 487 to 841 s each on 16 vCPUs (AMD EPYC)."]}